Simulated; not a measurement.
{"formula": "BaPtAuIn", "space_group": "R3m", "property": "orbital make-up of the electronic states", "method": {"name": "r²SCAN, with Löwdin's projections of the states", "program": "our DFT code", "known_error": "In our tests on 61 crystals, our DFT code and VASP agreed within 0.05 eV on a centre and 1 point on a share nine times in ten, but another choice of orbitals often changes a share by 10 to 60% of itself, and typically moves a centre by 0.1 eV, or by 0.3 for an early metal's d and 0.7 for a metal's p."}, "notes": ["Our DFT code projects the states on free atoms' orbitals, made orthogonal by Löwdin's method, and our own script averages over energy, so counts and shares are approximate.", "A shell's centre is the mean energy of the middle 80% of its filled states, over all its element's atoms, and its marks are the means around their 10% and 90% points. Its count includes its share of the bonds, so a formally empty shell has one too.", "Energies are from the Fermi level, and states are counted down to −12 eV, or −17 for Ba 5p, In 5s and In 5p. A shell may have gaps between its marks, so its centre is a mean and needn't be a level. Weight in a distant band can pull a mark far out, and the centre too.", "Densities of states are of both spins, and are converged to about 5%, except beside narrow peaks and in dips. Those at the Fermi level are averaged over about 0.1 eV, so beside a steep edge they take in its tail.", "The rest of the states lies in shells that aren't named, such as most elements' outer s, or in no orbital, as between the atoms. Most metals' empty p shells aren't projected on, so their neighbours' counts and shares take in part of that weight.", "The empty d shell of Ba is projected on for the shares, and not for the counts.", "The d shell of Ba is wide enough to take in part of the neighbours' states, so its weight at the Fermi level can be too high."], "values": {"filled_shells": {"Ba 5p": {"electrons_per_atom": 6.0, "centre_eV": -13.87, "lower_mark_eV": -14.0, "upper_mark_eV": -13.6}, "Pt 5d": {"electrons_per_atom": 9.3, "centre_eV": -2.88, "lower_mark_eV": -4.8, "upper_mark_eV": -1.9}, "Au 5d": {"electrons_per_atom": 9.7, "centre_eV": -4.79, "lower_mark_eV": -5.6, "upper_mark_eV": -3.1}, "In 5s": {"electrons_per_atom": 1.4, "centre_eV": -6.07, "lower_mark_eV": -8.1, "upper_mark_eV": -1.5}, "In 5p": {"electrons_per_atom": 2.4, "centre_eV": -3.19, "lower_mark_eV": -6.6, "upper_mark_eV": -0.4}}, "states_at_the_fermi_level_per_eV_per_atom": 0.48, "mean_states_per_eV_per_atom_in_ranges_from_the_fermi_level": {"−1.5 to 0 eV": 0.36, "−0.3 to 0 eV": 0.35, "0 to 0.3 eV": 0.58, "0 to 1.5 eV": 0.56}, "shares_at_the_fermi_level_percent": {"In 5p": 41, "Ba 5d": 20, "Pt 5d": 12, "Au 5d": 4, "In 5s": 3, "the rest": 20}, "states_at_the_fermi_level_per_eV_per_atom_of_its_element": {"Ba 5d": 0.38, "Pt 5d": 0.23, "Au 5d": 0.069, "In 5s": 0.057, "In 5p": 0.79}}, "structure": {"cell": {"a": 4.706, "c": 16.715}, "sites": [["Ba", "3a", 0, 0, 0], ["Pt", "3a", 0, 0, 0.1977], ["Au", "3a", 0, 0, 0.798], ["In", "3a", 0, 0, 0.513]], "relaxed_in": "r²SCAN", "starting_structure": "a calculated one from the Alexandria database"}, "ground_state": {"method": "r²SCAN", "program": "our DFT code", "energy_above_hull_meV_per_atom": 76, "magnetic_order": "none"}, "notes_on_the_results": {"notes": ["Within 1.5 eV of the Fermi level the density of states, per eV and atom and averaged over about 0.1 eV, is highest (0.74) at +1.05 eV. Within 1.5 eV of the Fermi level it is lowest (0.30) at −0.30 eV.", "These states are calculated without spin–orbit coupling, which would split Au 5d, Ba 5p, In 5p and Pt 5d."]}, "run_times": {"this_property": ["Our DFT code, r²SCAN single point with density of states, 2 runs (4 atoms, 9×9×9 k-mesh, 17×17×17 k-mesh for the density of states): 19 to 28 s each on 16 vCPUs (AMD EPYC).", "Of these, the runs added for the analysis of the shells (methods run: r²SCAN) used 7.5 vCPU-minutes.", "Of these, the runs added for the analysis of the Fermi level (methods run: r²SCAN) used 5.1 vCPU-minutes.", "A calculation may also rest on runs that weren't added for it."]}}